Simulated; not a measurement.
{"formula": "Sc6Rh7Al16", "space_group": "Fm-3m", "property": "barrier to an atom's migration", "of": {"atom": "Al", "mechanism": "interstitial", "path": "the easiest"}, "method": {"name": "r²SCAN in a supercell, on paths from nudged elastic bands in the learned potential PET-MAD", "program": "The DFT code, with UPET 0.3.1 and ASE 3.30 for the paths", "known_error": ""}, "notes": ["The barrier is the least energy, above the lowest form of one isolated interstitial, at which the hops that were found join into an endless path. The energy to make the interstitial, its binding to other defects, and zero-point motion are left out.", "The supercell has 116 atoms and repeats every 12.3 Å, with the crystal's lattice held. The interstitial is neutral, since the crystal is a metal.", "The potential's own figures, the hops' lengths and the size corrections come from structures that the learned potential PET-MAD relaxed and DFT didn't. The potential was trained on r²SCAN.", "Each energy has its own size correction, for the strain between the defect and its periodic copies, which the potential finds in a cell of 232 atoms.", "The search follows a limited number of forms and hops, and can miss a lower path.", "Fixed settings of the search for hops, unless a run says otherwise: BFGS relaxes the defect's forms to 0.015 eV/Å or for 150 steps, whichever comes first. Each hop is first relaxed halfway along, in up to 5 of the roomiest ways past the atoms in between. Only hops that may bear on a barrier, and a few more, get a band, by one of those ways. Another way gets one only if its middle lies below that band's top, so a lower way can be missed. A band starts with 5 to 9 images between its ends, and has springs of 1 eV/Å² and the improved tangent. FIRE moves it to 0.3 eV/Å or for 25 steps, and then, with its top image climbing and looser limits for the others, to 0.04 eV/Å or for 80 steps. A band that passes a resting place is split there. A top image that hasn't settled is then moved on its own, by BFGS. A hop is given up if its ends relax to other places, if over 0.12 eV/Å is left on its top image, or if an atom jumps over 2.2 Å between images. In a larger cell BFGS relaxes each form and saddle to 0.01 eV/Å or for 110 steps, with a saddle kept from moving along its unstable mode, or along its band if none is found. It counts as lost there if its fastest atom's distance to one of its 4 nearest neighbours changes by over 0.3 Å. Any band still running 120 minutes into the search is stopped, and so is any relaxation at 180 minutes.", "Fixed settings of the denser bands in PET-MAD: up to 12 hops that still have no saddle, and may decide the easiest path or the barrier that was asked for, get such bands from two starts, and keep the lower. Those have 7 to 35 images between their ends, whatever number the run has set, and springs of 5 eV/Å². FIRE moves them whole for up to 250 steps, and only then do their top images climb, by BFGS. They are given up 220 minutes into the search, and in this potential the search's other two limits on time are 180 minutes longer than usual.", "Fixed settings of DFT's correction of a hop: it takes up to 10 quasi-Newton steps, which start from the potential's force constants and move no atom over 0.2 Å. They end once the next is predicted to change the energy by under 0.02 eV, or 0.06 after the last that is allowed, and that change is added. A saddle whose first forces reach 0.15 eV/Å (rms) is also tested by a step off it, if any step is left."], "caution": "Some of these results are doubtful; see the notes after them.", "structure": {"cell": {"a": 12.3}, "sites": [["Sc", "24e", 0.2949, 0, 0], ["Rh", "4a", 0, 0, 0], ["Rh", "24d", 0, 0.25, 0.25], ["Al", "32f", 0.1197, 0.1197, 0.1197], ["Al", "32f", 0.3327, 0.3327, 0.3327]], "relaxed_in": "r²SCAN", "starting_structure": "a calculated one from the Materials Project"}, "values": {"barrier_eV": 5.4, "path_crosses_the_crystal": "in all three directions", "hops_calculated_in_DFT": [{"between": "form B and form B", "atoms_move_by_Å": [2.44, 2.44], "saddle_above_the_lowest_form_eV": 4.46}, {"between": "form A and form B", "length_Å": 3.4, "direction": "along ⟨100⟩", "saddle_above_the_lowest_form_eV": 5.4}], "neighbours_of_the_moving_atom": {"at_the_limiting_saddle": "1 Rh at 2.30 Å, 3 Al at 2.31 to 2.65 Å and 2 Sc at 2.37 to 2.73 Å", "nearest_other_atom_there": "Rh at 2.78 Å", "nearest_Rh_there_had_they_not_moved": "1.85 Å"}, "size_correction_in_the_barrier_eV": 0.02, "by_the_learned_potential_alone": {"barrier_eV": 4.97, "energies_along_the_limiting_hop_without_size_correction_eV": [0.0, 0.09, 0.24, 0.96, 2.54, 3.85, 4.63, 4.96, 4.43, 3.81, 3.41], "limiting_hop_bows_by_Å": 1.4}}, "ground_state": {"method": "r²SCAN", "program": "dft", "energy_above_hull_meV_per_atom": 4, "magnetic_order": "none"}, "notes_on_the_results": {"notes": ["As the potential relaxes it, without DFT, the interstitial can rest in several forms. Form A is at (0.00, 0.00, 0.50), with 6 Sc at 2.71 Å and 8 Al at 3.46 Å. Form B, which is 3.39 eV higher, is at (0.00, 0.00, 0.22), with 4 Al at 2.61 Å, 1 Sc at 2.60 Å and 5 Rh at 2.69 to 3.09 Å (1 atom of Sc has moved 1.7 Å).", "On the potential's interstitial and saddle, r²SCAN found forces of 0.08 eV/Å (rms). Relaxing them in r²SCAN moved atoms by up to 0.18 Å. That took 1 step for the interstitial and 1 step for the saddle.", "Of 5 candidate hops, the potential has a finished band for 3. The search dropped 2 of the 5 beforehand, for lying over about 5 eV halfway or for sliding to another resting place. With no correction for the cell's size, it has the limiting hop's top at 4.96 eV. The lowest hop that this calculation left to the potential is one from form B to form B, of 3.88 Å along ⟨110⟩, with its top at 4.14 eV.", "The potential's own barrier is rough, as any over 3 eV is, since a potential learns few cells that are so squeezed.", "In the supercell the potential has 4.96 eV for the saddle that limits its own easiest path, and on the same structures, with no atom moved, a second potential, PET-OMat, has 4.84 eV."]}, "run_times": {"this_property": ["The learned potential PET-MAD, relaxations and nudged elastic bands for an interstitial's hops, then single points of the smaller cell in PET-OMat (117 atoms, at least 3 paths, minima and saddles relaxed again with 233 atoms): 19 min on 16 vCPUs (AMD EPYC).", "The learned potential PET-MAD, finite-difference Hessian to precondition DFT's steps, 3 runs (117 atoms): 2.5 to 4.0 min each on 4 vCPUs (AMD EPYC), summing to 9.1 min.", "r²SCAN single point, 6 runs (117 atoms, 32 k-points): 31 s to 2.6 min each on 16 vCPUs, summing to 8.8 min.", "Together these used 8.0 vCPU-hours."]}}